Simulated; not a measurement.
{"formula": "CuCoSnS4", "space_group": "Imma", "property": "elastic stiffness", "method": {"name": "r²SCAN, from the stresses under strains of about 1% with the atoms relaxed, at 0 K", "program": "dft", "known_error": "In our tests of r²SCAN on semiconductors and insulators without moments, the bulk modulus was typically 6% from the measured one (167 crystals), and the shear modulus 4%, mostly too high (57)."}, "notes": ["The constants are the independent ones, in Voigt's notation, with x along a and y in the plane of a and b.", "The first three moduli are a polycrystal's, as Hill's means of Reuss's and Voigt's bounds, and they give the sound speeds and the Debye temperature. The hydrostatic bulk modulus is a single crystal's, in the limit of zero pressure. The minimum conductivity is Cahill's estimate of what vibrations alone would carry in the same solid fully disordered, at high temperature, and isn't the crystal's.", "An elastically stable crystal can still have unstable vibrations.", "The values leave out spin–orbit coupling.", "The remaining notes are on the crystal's structure and ground state.", "r²SCAN puts Cu's and Ag's filled d levels too high, so such a compound's gap is typically 0.6 to 1.1 eV too narrow, and can close."], "structure": {"cell": {"a": 7.002, "b": 7.135, "c": 9.988}, "sites": [["Cu", "4e", 0, 0.25, 0.6321], ["Co", "4c", 0.25, 0.25, 0.25], ["Sn", "4a", 0, 0, 0], ["S", "8h", 0, 0.0318, 0.2519], ["S", "8i", 0.2454, 0.25, 0.4804]], "relaxed_in": "r²SCAN", "starting_structure": "a calculated one from the Alexandria database"}, "values": {"bulk_modulus_GPa": 95.8, "shear_modulus_GPa": 51.6, "young_modulus_GPa": 131, "poisson_ratio": 0.27, "elastically_stable": true, "elastic_constants_GPa": {"C11": 171, "C12": 45.0, "C13": 68.5, "C22": 169, "C23": 71.0, "C33": 154, "C44": 60.2, "C55": 62.7, "C66": 38.4}, "density_g_per_cm3": 4.92, "hydrostatic_bulk_modulus_GPa": 95.8, "bulk_modulus_bounds_GPa": [95.8, 95.8], "shear_modulus_bounds_GPa": [50.3, 52.9], "universal_anisotropy_index": 0.25, "bulk_over_shear_modulus": 1.86, "young_moduli_along_x_y_z_GPa": [139, 135, 108], "linear_compressibilities_along_x_y_z_per_TPa": [3.6, 3.61, 3.23], "longitudinal_sound_speed_km_per_s": 5.79, "transverse_sound_speed_km_per_s": 3.24, "mean_sound_speed_km_per_s": 3.61, "debye_temperature_K": 411, "minimum_lattice_thermal_conductivity_W_per_m_K": 1.0}, "ground_state": {"method": "r²SCAN", "program": "dft", "energy_above_hull_meV_per_atom": 3, "magnetic_order": "none"}, "run_times": {"this_property": ["r²SCAN relaxation in a fixed cell for the elastic constants, 7 runs (14 atoms, 6×6×6 k-mesh): from 11 s (1 step) to 32 s (4 steps) on 16 vCPUs (AMD EPYC), summing to 3.0 min."]}}